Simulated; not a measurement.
{"material": "amorphous Si₆₀B₃₂Zr₈ oxide", "nominal_atomic_percent": {"B": 11.27, "O": 64.79, "Si": 21.13, "Zr": 2.82}, "how_its_cells_were_made": "The learned potential PET-MAD-S 1.6 cooled 6 melts of about 100 atoms (starting temperature 4300 to 4500 K) at 120 K/ps, with its pressure corrected to DFT's, to 45% of their starting temperature, and then to 300 K in a few ps. VASP, in r²SCAN+rVV10 without spin, then relaxed each glass's atoms and volume at 0 K. Springs kept the hot anions from pairing. So fast a quench leaves more disorder than a real glass has, and the composition may really crystallise or unmix.", "cell": "Number 1 of 6. One cell's values scatter about the glass's.", "atoms_in_the_cell": {"B": 12, "O": 66, "Si": 21, "Zr": 3}, "structure": {"method": "A learned potential's quench, last relaxed in r²SCAN+rVV10 by our DFT code.", "cubic_cell_side_angstrom": 11.388, "positions_angstrom": {"B": [[2.64, 5.52, 5.12], [2.82, 4.96, 9.11], [5.72, 0.28, 4.79], [10.41, 3.39, 7.93], [10.14, 8.54, 9.21], [4.13, 1.48, 6.31], [6.3, 5.45, 4.32], [8.08, 0.36, 5.26], [8.32, 8.07, 1.17], [8.59, 4.04, 1.19], [0.58, 10.35, 8.38], [2.33, 4.92, 6.76]], "O": [[3.25, 11.04, 0.06], [1.03, 10.98, 1.49], [3.75, 6.0, 9.07], [7.57, 4.38, 0.33], [8.47, 4.3, 2.51], [8.68, 1.55, 4.93], [5.68, 7.44, 8.17], [4.82, 2.64, 6.55], [10.86, 9.56, 8.41], [8.72, 10.59, 5.2], [2.14, 4.27, 5.55], [3.12, 0.98, 7.03], [10.71, 8.31, 10.51], [0.42, 0.29, 8.71], [7.77, 0.42, 1.72], [1.74, 7.24, 10.93], [2.54, 4.6, 10.38], [11.3, 2.95, 8.84], [9.9, 2.53, 7.02], [3.64, 2.89, 0.48], [3.72, 5.77, 1.41], [6.73, 0.46, 5.64], [10.96, 1.48, 10.93], [8.16, 11.24, 10.55], [4.44, 0.62, 5.21], [11.05, 10.8, 3.68], [5.67, 10.68, 0.95], [1.96, 2.02, 10.03], [2.98, 1.16, 2.33], [9.21, 8.07, 2.2], [7.82, 9.24, 0.73], [10.84, 1.59, 2.15], [3.44, 9.86, 2.11], [11.23, 6.72, 1.24], [10.8, 8.99, 5.66], [7.43, 3.29, 6.51], [9.73, 3.51, 0.67], [5.54, 1.81, 1.94], [5.6, 4.81, 5.33], [5.72, 4.69, 7.93], [10.12, 7.34, 8.31], [8.4, 5.78, 9.61], [11.02, 5.75, 10.18], [10.05, 4.72, 7.9], [9.96, 10.67, 1.18], [1.81, 9.88, 4.93], [4.71, 9.48, 6.85], [2.27, 4.41, 8.01], [6.4, 9.92, 8.87], [5.89, 11.17, 3.53], [8.57, 11.09, 7.87], [3.93, 3.61, 2.97], [0.28, 8.28, 3.3], [10.17, 6.09, 3.58], [2.72, 6.2, 6.35], [7.61, 5.79, 4.44], [1.78, 9.92, 7.92], [0.99, 3.31, 0.76], [4.44, 8.49, 11.35], [5.91, 5.93, 10.34], [5.6, 5.71, 3.18], [9.46, 4.02, 4.93], [7.87, 6.91, 0.6], [3.05, 5.92, 3.92], [7.34, 8.68, 6.68], [8.75, 8.95, 9.25]], "Si": [[0.45, 1.61, 9.57], [7.95, 10.38, 9.18], [9.91, 5.9, 8.99], [0.12, 7.03, 11.07], [2.25, 3.15, 11.13], [8.44, 10.74, 0.68], [7.47, 5.78, 10.93], [8.95, 5.08, 3.84], [10.59, 7.32, 2.6], [8.85, 2.85, 5.84], [10.96, 2.49, 0.81], [11.01, 11.36, 2.19], [5.92, 3.81, 6.56], [4.02, 2.36, 1.96], [4.29, 9.91, 0.68], [0.3, 9.48, 4.44], [6.2, 0.34, 2.06], [6.04, 8.94, 7.6], [5.41, 6.01, 8.76], [4.08, 5.22, 2.87], [2.58, 11.17, 1.57]], "Zr": [[2.99, 10.4, 6.46], [9.19, 9.47, 6.77], [3.57, 6.75, 11.16]]}}, "density": {"method": "The volume that VASP's r²SCAN+rVV10 gave after the learned potential's quench.", "known_error": "It was 4% from the measured density (root mean square) in 45 oxide glasses and dense films.", "g_per_cm3": 2.3}, "thermal_conductivity": {"method": "Calculated by the harmonic theory of Allen and Feldman, in r²SCAN+rVV10 without spin, by our plane-wave PAW DFT code. That relaxed the cell's atoms again at its volume, to 0.003 eV/Å, and found its force constants by perturbation theory, at 500 eV and Γ. They were interpolated to 4×4×4 wavevectors, with the long-ranged forces of the Born charges. A mode's diffusivity sums its couplings to the others by the heat flux, and we gave that sum's delta function a Gaussian's standard deviation of 1.6 meV, which is four spacings of the lower half of the modes. The modes have Bose–Einstein statistics, and the structure is frozen at every temperature. Anharmonicity, the long free paths of sound waves, any electrons' heat and a film's interfaces are left out.", "known_error": "It usually reads low, and it failed its check on films. For about 55 bulk oxide glasses at room temperature, it gave a median 0.8 of the measured value, and 0.65 to 1.1 for eight in ten. About a quarter of those were measured as diffusivities, which we multiplied by our own heat capacities. For 19 oxide and nitride films the median was 0.8 too, but that range was 0.5 to 1.6, and it predicted the changes between one laboratory's films no better than assuming none. In–Zn and In–Ga–Zn oxides read 0.45 to 0.75, and no oxide of Hf or Zr could be checked. Other temperatures are nearly unchecked, and the cold values can be much lower still, as Si₃N₄'s was at 100 K.", "at_300_k_w_per_m_k": 0.694, "along_x_y_and_z_at_300_k_w_per_m_k": [0.675, 0.744, 0.662], "by_temperature_w_per_m_k": {"100 K": 0.385, "150 K": 0.505, "200 K": 0.588, "250 K": 0.648, "300 K": 0.694, "400 K": 0.76, "500 K": 0.803, "600 K": 0.833}}, "dielectric_response": {"method": "Perturbation theory in r²SCAN+rVV10 by our DFT code, on a shifted 2×2×2 mesh, with the ions' part from the harmonic modes at Γ. One soft mode can dominate that part in a cell.", "known_error": "These weren't themselves checked against measurements. In 356 oxide cells both constants were a median 2% above those of a method in VASP, whose static constant erred by about 25% against measured oxides. That one was 1.6 to 1.8 times too high for five of nine films with much La or Zr, and only 0.4 to 0.6 of the four highest measured constants, those of Nb₂O₅, SrTa₂O₆, LaLuO₃ and a bismuth borate.", "electronic_dielectric_constant": 2.26, "static_dielectric_constant": 4.23, "mean_born_charges_e": {"B": 2.21, "O": -1.63, "Si": 3.27, "Zr": 4.19}}, "run_times": ["r²SCAN+rVV10 relaxation, perturbation theory with a field and Allen–Feldman sums in our DFT code (102 atoms): 508 s on 16 vCPUs (AMD EPYC)."]}